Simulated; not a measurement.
{"formula": "LaMnNiP2", "space_group": "I-4m2", "property": "orbital make-up of the electronic states", "method": {"name": "r²SCAN, with Löwdin's projections of the states", "program": "our DFT code", "known_error": "In our tests on 61 crystals, our DFT code and VASP agreed within 0.05 eV on a centre and 1 point on a share nine times in ten, but another choice of orbitals often changes a share by 10 to 60% of itself, and typically moves a centre by 0.1 eV, or by 0.3 for an early metal's d and 0.7 for a metal's p."}, "notes": ["Our DFT code projects the states on free atoms' orbitals, made orthogonal by Löwdin's method, and our own script averages over energy, so counts and shares are approximate.", "A shell's centre is the mean energy of the middle 80% of its filled states, over all its element's atoms, and its marks are the means around their 10% and 90% points. Its count includes its share of the bonds, so a formally empty shell has one too.", "Energies are from the Fermi level, and states are counted down to −12 eV, or −17 for La 5d and P 3p. A shell may have gaps between its marks, so its centre is a mean and needn't be a level. Weight in a distant band can pull a mark far out, and the centre too.", "Densities of states are of both spins, and are converged to about 5%, except beside narrow peaks and in dips. Those at the Fermi level are averaged over about 0.1 eV, so beside a steep edge they take in its tail.", "The rest of the states lies in shells that aren't named, such as most elements' outer s, or in no orbital, as between the atoms. Most metals' empty p shells aren't projected on, so their neighbours' counts and shares take in part of that weight.", "The d shell of La is wide enough to take in part of the neighbours' states, so its weight in the filled states and at the Fermi level can be too high.", "The f shell of La is empty in the free atom, so its count is mixed in from other states, and its weight in the filled states and at the Fermi level depends much on the projection.", "The remaining notes are on the crystal's structure and ground state.", "r²SCAN can give a metal moments that are too large, or that the real one lacks, and can choose the wrong order."], "structure": {"cell": {"a": 3.882, "c": 11.417}, "sites": [["La", "2a", 0, 0, 0], ["Mn", "2c", 0, 0.5, 0.25], ["Ni", "2d", 0, 0.5, 0.75], ["P", "4e", 0, 0, 0.362]], "relaxed_in": "r²SCAN", "starting_structure": "a calculated one from the Alexandria database"}, "values": {"filled_shells": {"La 5d": {"electrons_per_atom": 2.2, "centre_eV": null, "lower_mark_eV": null, "upper_mark_eV": -0.5}, "La 4f": {"electrons_per_atom": 0.2, "centre_eV": -2.0, "lower_mark_eV": -5.7, "upper_mark_eV": -0.3}, "Mn 3d": {"electrons_per_atom": 5.7, "centre_eV": -3.22, "lower_mark_eV": -5.2, "upper_mark_eV": -1.0}, "Ni 3d": {"electrons_per_atom": 8.9, "centre_eV": -2.14, "lower_mark_eV": -4.1, "upper_mark_eV": -0.8}, "P 3p": {"electrons_per_atom": 3.9, "centre_eV": -4.04, "lower_mark_eV": -5.8, "upper_mark_eV": -1.1}}, "states_at_the_fermi_level_per_eV_per_atom": 0.33, "mean_states_per_eV_per_atom_in_ranges_from_the_fermi_level": {"−1.5 to 0 eV": 0.71, "−0.3 to 0 eV": 0.36, "0 to 0.3 eV": 0.42, "0 to 1.5 eV": 0.57}, "shares_at_the_fermi_level_percent": {"P 3p": 27, "Ni 3d": 25, "La 5d": 22, "Mn 3d": 15, "La 4f": 5, "the rest": 7}, "states_at_the_fermi_level_per_eV_per_atom_of_its_element": {"La 5d": 0.36, "La 4f": 0.084, "Mn 3d": 0.24, "Ni 3d": 0.41, "P 3p": 0.22}}, "ground_state": {"method": "r²SCAN", "program": "our DFT code", "energy_above_hull_meV_per_atom": 72, "magnetic_order": "ferromagnetic"}, "notes_on_the_results": {"notes": ["Part of La 5d lies far down, among the s bands, which pull its lower mark down to −9.3 eV, and can pull its centre too, which comes out at −3.24 eV, so neither is given as a value.", "Within 1.5 eV of the Fermi level the density of states, per eV and atom and averaged over about 0.1 eV, is highest (0.99) at −0.85 eV. It stays above half of that from −2.43 to −0.33 eV, which reaches beyond those 1.5 eV. Within 1.5 eV of the Fermi level it is lowest (0.33) at the Fermi level."]}, "run_times": {"this_property": ["Our DFT code, r²SCAN single point with density of states (5 atoms, 10×10×10 k-mesh, 18×18×18 k-mesh for the density of states, spin-polarised): 38 s on 16 vCPUs (AMD EPYC)."]}}